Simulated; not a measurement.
{"formula": "FrNaAg2Po2", "space_group": "P-3m1", "property": "effective masses", "method": {"name": "r²SCAN+rVV10 without spin–orbit coupling or phonons, as the bare bands' conductivity masses, averaged over each edge's carriers at 300 K", "program": "The DFT code and BoltzTraP2 26.3.1", "known_error": "In our tests on two lead chalcogenides, of whose gaps spin–orbit coupling takes much, masses without it were about four times the measured ones or more."}, "notes": ["A carrier's mass is the harmonic mean over directions.", "The distance to the next band is the least at one k-point, among the states within 0.1 eV of the edge.", "Spin–orbit coupling splits a degenerate valence top, and can make the holes' density-of-states mass lighter.", "The remaining notes are on the crystal's structure and ground state.", "Nearly all the compounds of Fr and Po from which the hull is built are copies of like elements' compounds, so a missing competing phase is likelier than usual.", "Without spin–orbit coupling, the gap in r²SCAN+rVV10 of a compound of Pb, Bi or Po can be far wider than the real one, as it is in PbTe and Bi₂Te₃.", "With spin–orbit coupling a gap in r²SCAN+rVV10 is usually too narrow, so it needn't be nearer the real one than the gap without."], "caution": "Some of these results are doubtful; see the notes after them.", "structure": {"cell": {"a": 4.945, "c": 9.3}, "sites": [["Fr", "1a", 0, 0, 0], ["Na", "1b", 0, 0, 0.5], ["Ag", "2d", "1/3", "2/3", 0.3625], ["Po", "2d", "1/3", "2/3", 0.7069]], "relaxed_in": "r²SCAN+rVV10", "starting_structure": "a guess, made by putting other elements into another crystal's structure, with its cell estimated from like compounds, by learned potentials and a fit to DFT's volumes"}, "values": {"electron_mass_mₑ": 0.042, "electron_masses_by_direction_mₑ": {"in the ab plane": 0.033, "along c": 0.098}, "electron_density_of_states_mass_mₑ": 0.04, "effective_density_of_conduction_states_at_300_K_per_cm3": 2e+17, "conduction_bottom_at": "Γ", "distance_to_the_next_conduction_band_eV": 0.57, "hole_mass_mₑ": 0.45, "hole_masses_by_direction_mₑ": {"in the ab plane": 0.32, "along c": 2.0}, "hole_density_of_states_mass_mₑ": 0.93, "effective_density_of_valence_states_at_300_K_per_cm3": 2.3e+19, "valence_top_at": "Γ", "distance_to_the_next_valence_band_eV": 0.0}, "ground_state": {"method": "r²SCAN+rVV10", "program": "dft", "energy_above_hull_meV_per_atom": 14, "magnetic_order": "none"}, "notes_on_the_results": {"notes": ["Spin–orbit coupling, which is left out, takes much of HSE06's gap, so the real masses may be far from these, and even several times lighter.", "Two bands meet at the valence top, to within 5 meV.", "With spin–orbit coupling HSE06 leaves little or no gap, so the real crystal may be a semimetal without these band edges."]}, "run_times": {"this_property": ["r²SCAN+rVV10 single point with band energies, 4 runs (6 atoms, 196 k-points): from 37 s (bands at 44 k-points) to 47 s (bands at 95 k-points) on 4 vCPUs (Intel Xeon), summing to 2.8 min.", "r²SCAN+rVV10 single point with band energies, 2 runs (6 atoms, 196 k-points, bands at 320 k-points): 13 to 23 s each on 16 vCPUs.", "BoltzTraP2, band interpolation and Boltzmann transport (6 atoms, 4 bands, 298 irreducible k-points): 25 s on 4 vCPUs (AMD EPYC).", "Together these used 22 vCPU-minutes."]}}